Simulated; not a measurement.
{"formula": "Cs4FeO3", "space_group": "P-1", "property": "infrared spectrum", "method": {"name": "r²SCAN+U+rVV10 (U = 2.5 eV on Fe), from the harmonic vibrations at Γ and the Born charges, with those charges from Berry phases, and with the electronic permittivity in HSE06", "program": "dft", "known_error": "In our tests of r²SCAN on 200 measured infrared and Raman lines of 41 crystals, half of the frequencies were within 1.6% and nine in ten within 7%, soft ones worst, but no intensity was compared with a measurement; none of those tests was on a magnet."}, "notes": ["In our tests HSE06's electronic permittivity was 5% below the measured one in MnO, and 7 to 25% below PBEsol+U's in four oxides.", "By symmetry, the optical modes are 24Ag, seen in Raman spectra alone; and 21Au, seen in infrared spectra alone.", "Only a few kinds of bond are examined in naming a mode's motion, so it may also stretch others.", "The lines are at their harmonic, transverse frequencies. Stability away from Γ wasn't calculated. Intensities are areas, averaged over directions and for a mole of the formula as it's written. A relative one has the largest as 100, and is null where symmetry forbids the line. Only the main shares of the kinetic energy are given.", "The remaining notes are on the crystal's structure and ground state.", "In our tests on oxides, the gap in r²SCAN with a U missed measured ones by 0.5 eV on average, and was about as often too wide as too narrow.", "r²SCAN+U+rVV10 can choose the wrong magnetic order, or give one to a crystal that really has none."], "caution": "Some of these results are doubtful; see the notes after them.", "structure": {"cell": {"a": 7.01, "b": 7.041, "c": 9.848, "alpha": 80.99, "beta": 71.12, "gamma": 64.21}, "sites": [["Cs", "2i", 0.0193, 0.2579, 0.4069], ["Cs", "2i", 0.207, 0.2025, 0.0099], ["Cs", "2i", 0.2661, 0.6498, 0.1477], ["Cs", "2i", 0.4442, 0.2134, 0.6191], ["Fe", "2i", 0.3136, 0.7965, 0.7638], ["O", "2i", 0.1309, 0.0193, 0.6666], ["O", "2i", 0.2664, 0.551, 0.8271], ["O", "2i", 0.4471, 0.1769, 0.206]], "relaxed_in": "r²SCAN+U+rVV10 (U = 2.5 eV on Fe)", "starting_structure": "a calculated one from the Materials Project"}, "values": {"infrared_active_lines": 21, "strongest_line_cm-1": 519, "its_intensity_km_per_mol": 617, "total_intensity_km_per_mol": 2957, "highest_polar_longitudinal_frequency_cm-1": 596, "lines": [{"frequency_cm-1": 34, "symmetry": "Ag", "relative_intensity": null, "raman_active": true, "kinetic_energy": "Cs 88%"}, {"frequency_cm-1": 37, "symmetry": "Au", "relative_intensity": 0, "raman_active": false, "kinetic_energy": "Cs 96%"}, {"frequency_cm-1": 42, "symmetry": "Ag", "relative_intensity": null, "raman_active": true, "kinetic_energy": "Cs 96%"}, {"frequency_cm-1": 47, "symmetry": "Au", "relative_intensity": 1, "raman_active": false, "kinetic_energy": "Cs 95%"}, {"frequency_cm-1": 47, "symmetry": "Ag", "relative_intensity": null, "raman_active": true, "kinetic_energy": "Cs 95%"}, {"frequency_cm-1": 50, "symmetry": "Au", "relative_intensity": 0, "raman_active": false, "kinetic_energy": "Cs 97%"}, {"frequency_cm-1": 56, "symmetry": "Ag", "relative_intensity": null, "raman_active": true, "kinetic_energy": "Cs 97%"}, {"frequency_cm-1": 59, "symmetry": "Ag", "relative_intensity": null, "raman_active": true, "kinetic_energy": "Cs 89%"}, {"frequency_cm-1": 62, "symmetry": "Au", "relative_intensity": 0, "raman_active": false, "kinetic_energy": "Cs 94%"}, {"frequency_cm-1": 64, "symmetry": "Ag", "relative_intensity": null, "raman_active": true, "kinetic_energy": "Cs 82%"}, {"frequency_cm-1": 65, "symmetry": "Ag", "relative_intensity": null, "raman_active": true, "kinetic_energy": "Cs 87%"}, {"frequency_cm-1": 67, "symmetry": "Au", "relative_intensity": 2, "raman_active": false, "kinetic_energy": "Cs 94%"}, {"frequency_cm-1": 75, "symmetry": "Au", "relative_intensity": 1, "raman_active": false, "kinetic_energy": "Cs 93%"}, {"frequency_cm-1": 76, "symmetry": "Ag", "relative_intensity": null, "raman_active": true, "kinetic_energy": "Cs 90%"}, {"frequency_cm-1": 79, "symmetry": "Ag", "relative_intensity": null, "raman_active": true, "kinetic_energy": "Cs 81%"}, {"frequency_cm-1": 81, "symmetry": "Au", "relative_intensity": 1, "raman_active": false, "kinetic_energy": "Cs 92%"}, {"frequency_cm-1": 85, "symmetry": "Ag", "relative_intensity": null, "raman_active": true, "kinetic_energy": "Cs 95%"}, {"frequency_cm-1": 89, "symmetry": "Au", "relative_intensity": 0, "raman_active": false, "kinetic_energy": "Cs 92%"}, {"frequency_cm-1": 91, "symmetry": "Ag", "relative_intensity": null, "raman_active": true, "kinetic_energy": "Cs 92%"}, {"frequency_cm-1": 94, "symmetry": "Au", "relative_intensity": 2, "raman_active": false, "kinetic_energy": "Cs 91%"}, {"frequency_cm-1": 95, "symmetry": "Ag", "relative_intensity": null, "raman_active": true, "kinetic_energy": "Cs 92%"}, {"frequency_cm-1": 113, "symmetry": "Au", "relative_intensity": 39, "raman_active": false, "kinetic_energy": "O 41%, Fe 37%, Cs 22%", "motion": "shifts FeO₃ groups"}, {"frequency_cm-1": 117, "symmetry": "Ag", "relative_intensity": null, "raman_active": true, "kinetic_energy": "O 56%, Cs 34%"}, {"frequency_cm-1": 123, "symmetry": "Au", "relative_intensity": 40, "raman_active": false, "kinetic_energy": "O 42%, Fe 31%, Cs 27%", "motion": "shifts FeO₃ groups"}, {"frequency_cm-1": 128, "symmetry": "Ag", "relative_intensity": null, "raman_active": true, "kinetic_energy": "Fe 36%, O 35%, Cs 29%"}, {"frequency_cm-1": 133, "symmetry": "Ag", "relative_intensity": null, "raman_active": true, "kinetic_energy": "O 78%", "motion": "turns FeO₃ groups"}, {"frequency_cm-1": 134, "symmetry": "Au", "relative_intensity": 20, "raman_active": false, "kinetic_energy": "O 65%, Fe 18%, Cs 16%"}, {"frequency_cm-1": 139, "symmetry": "Au", "relative_intensity": 24, "raman_active": false, "kinetic_energy": "O 43%, Fe 34%, Cs 23%"}, {"frequency_cm-1": 143, "symmetry": "Ag", "relative_intensity": null, "raman_active": true, "kinetic_energy": "O 56%, Fe 29%"}, {"frequency_cm-1": 149, "symmetry": "Ag", "relative_intensity": null, "raman_active": true, "kinetic_energy": "O 48%, Fe 36%, Cs 16%"}, {"frequency_cm-1": 161, "symmetry": "Ag", "relative_intensity": null, "raman_active": true, "kinetic_energy": "O 58%, Fe 36%"}, {"frequency_cm-1": 164, "symmetry": "Au", "relative_intensity": 10, "raman_active": false, "kinetic_energy": "O 85%", "motion": "turns FeO₃ groups"}, {"frequency_cm-1": 176, "symmetry": "Au", "relative_intensity": 0, "raman_active": false, "kinetic_energy": "O 87%", "motion": "turns FeO₃ groups"}, {"frequency_cm-1": 215, "symmetry": "Au", "relative_intensity": 38, "raman_active": false, "kinetic_energy": "O 74%, Fe 26%", "motion": "bends FeO₃ groups"}, {"frequency_cm-1": 224, "symmetry": "Au", "relative_intensity": 32, "raman_active": false, "kinetic_energy": "O 73%, Fe 26%", "motion": "bends FeO₃ groups"}, {"frequency_cm-1": 227, "symmetry": "Ag", "relative_intensity": null, "raman_active": true, "kinetic_energy": "O 83%, Fe 16%", "motion": "bends FeO₃ groups"}, {"frequency_cm-1": 243, "symmetry": "Ag", "relative_intensity": null, "raman_active": true, "kinetic_energy": "O 84%", "motion": "bends FeO₃ groups"}, {"frequency_cm-1": 251, "symmetry": "Au", "relative_intensity": 40, "raman_active": false, "kinetic_energy": "O 84%, Fe 15%", "motion": "bends FeO₃ groups"}, {"frequency_cm-1": 264, "symmetry": "Ag", "relative_intensity": null, "raman_active": true, "kinetic_energy": "O 90%", "motion": "bends FeO₃ groups"}, {"frequency_cm-1": 519, "symmetry": "Au", "relative_intensity": 100, "raman_active": false, "kinetic_energy": "O 75%, Fe 25%", "motion": "stretches Fe–O antisymmetrically"}, {"frequency_cm-1": 520, "symmetry": "Ag", "relative_intensity": null, "raman_active": true, "kinetic_energy": "O 75%, Fe 25%", "motion": "stretches Fe–O antisymmetrically"}, {"frequency_cm-1": 541, "symmetry": "Ag", "relative_intensity": null, "raman_active": true, "kinetic_energy": "O 75%, Fe 25%", "motion": "stretches Fe–O antisymmetrically"}, {"frequency_cm-1": 545, "symmetry": "Au", "relative_intensity": 100, "raman_active": false, "kinetic_energy": "O 77%, Fe 23%", "motion": "stretches Fe–O antisymmetrically"}, {"frequency_cm-1": 558, "symmetry": "Au", "relative_intensity": 27, "raman_active": false, "kinetic_energy": "O 95%", "motion": "stretches Fe–O"}, {"frequency_cm-1": 561, "symmetry": "Ag", "relative_intensity": null, "raman_active": true, "kinetic_energy": "O 95%", "motion": "stretches Fe–O"}]}, "ground_state": {"method": "r²SCAN+U+rVV10", "program": "dft", "energy_above_hull_meV_per_atom": 0, "magnetic_order": "antiferromagnetic"}, "notes_on_the_results": {"notes": ["The second strongest line, at 545 cm⁻¹, is 100% as strong as the strongest, so a small error could make them change places.", "The Born charges, as means over directions and each element's atoms, are 1.33 for Cs, 1.06 for Fe and −2.12 for O. A line's dipole needn't follow from the mean Born charges, since their principal values run from 0.94 to 1.74 for Cs, from −0.77 to 1.99 for Fe and from −2.90 to −1.38 for O."]}, "run_times": {"this_property": ["r²SCAN+U+rVV10 finite-difference Γ-point phonons with their ground state (32 atoms, 24 k-points, spin-polarised): 44 min on 16 vCPUs (AMD EPYC).", "r²SCAN+U+rVV10 single point with Berry-phase polarisation, 49 runs (32 atoms, 36 k-points, spin-polarised): 44 to 91 s each on 16 vCPUs (AMD EPYC), summing to 55 min.", "HSE06 single point (32 atoms, 8 k-points, spin-polarised): 26 min on 16 vCPUs (AMD EPYC).", "HSE06 DFPT permittivity and Born charges with their ground state (32 atoms, 8 k-points, further k-points of its own for the field's response, spin-polarised): 18 min on 32 vCPUs (AMD EPYC).", "Together these used 43 vCPU-hours."]}}